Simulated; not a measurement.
{"material": "amorphous SiO₂/largely crystalline HfO₂ with an oxide layer of 50% P and 50% Y", "family": "dipole layers between amorphous silica and largely crystalline hafnia", "design": {"dopant": "P", "codopant": "Y", "share": 50}, "added_cations_1e14_per_cm2": {"P": 3.63, "Y": 3.63}, "method": "Learned potentials made this structure. NEP89 quenched the two films, and PET-MAD relaxed them, and then, with every mass set to 25 u, melted the middle of the stack at 5000 K, held it at 3200 K for 4.5 ps, cooled it to 1400 K in 9 ps and then to 100 K, and relaxed it. r²SCAN at 500 eV (PAW, Γ point, dipole correction) then relaxed it for up to 12 steps, towards 0.12 eV/Å. Atoms tagged 0 stayed where the potentials put them, and those tagged 2 moved as one body. A threshold shift is the vacuum step of a blank, which is the same stack with a layer of HfO₂, less this stack's. In trials with P alone, no chain of bonds joined the silica to the hafnia in 3 of 16 cells. The shift of such a cell is that of two separate faces with the oxide between them, and not of a bonded gate stack.", "check_against_measurements": "This method missed its check: for six elements, differences between mean shifts were 0.32 V off, where 0.25 was allowed and predicting no change gives 0.44. That supports a large change's direction, and not its size. The other quantities are unchecked. No measured shift was compared for P. Measured with Y alone, in other stacks: −0.14 V for 0.1 nm of its oxide, and −0.22 V for 0.7 nm (Zheng et al., IEEE Transactions on Electron Devices, 2022).", "limits": "There is no silicon channel, gate metal or fixed charge, and the layer was put at the interface by hand. The potentials have no explicit long-range electrostatics. PET-MAD's energies favour large dipoles more than r²SCAN's do, so it probably exaggerates differences between layers. The slab's free faces can set its gap.", "note": "This is one small glass. Its step scatters by about 0.8 V from glass to glass, so only the mean of many is a prediction. A state's shares are as the DFT code divides it among the atoms, and another division would give other shares.", "caution": "Some of these results are doubtful; see the notes after them.", "zero_of_the_shifts": "The blank only adds HfO₂ to HfO₂, which should shift nothing, yet its vacuum step lies 0.26 ± 0.05 V from that of the stack with no layer, for an unknown cause. So the zero of these shifts is unsure by about that much, and those from the blank were mostly more negative than the measured ones.", "threshold_shift_of_all_cells_V": {"mean": -0.352, "standard_error": 0.103, "cells": 126, "mean_from_the_stack_with_no_layer": -0.091}, "r2SCAN": {"vacuum_step_hafnia_less_silica_eV": -1.689, "slab_gap_eV": 4.367, "highest_filled_state_shares": {"Si": 0.02, "O": 0.95, "Hf": 0.0, "Y": 0.02, "P": 0.01}, "lowest_empty_state_shares": {"Si": 0.0, "O": 0.4, "Hf": 0.6, "Y": 0.0, "P": 0.0}, "threshold_shift_V": -0.243, "largest_force_left_eV_per_angstrom": 0.104, "dopants": {"P": {"effective_coordination_number": 3.91, "oxygen_bond_angstrom": 1.537, "share_of_its_oxygens_on_Si": 0.2, "share_of_its_oxygens_on_Hf": 0.4}, "Y": {"effective_coordination_number": 5.79, "oxygen_bond_angstrom": 2.297, "share_of_its_oxygens_on_Si": 0.32, "share_of_its_oxygens_on_Hf": 0.45}}, "Si_O_Si_bridges": 42, "oxygens_on_one_Si": 12, "O_O_bonds": 0}, "structure_from_the_learned_potentials": {"cell_angstrom": [10.5, 10.5, 30.0], "elements": "Si O O O O Si Si O O O Si O Si O O Si Si O Si Si O O O O O O O Si O O Si O O O O O O O Si O Si Si O O Si O Si O O O O Si O O O O Si O O O Si O O Si O O Si O O Si Si Si O Hf Hf O O O O O O O O Hf O Hf O O O O O Hf O Hf O Hf O O O O O Hf Hf O O Hf Hf O O O O O Hf Hf O O O O Hf Hf O O O O Hf Hf O O O O Hf Hf O O Hf Hf O Hf Hf O O O Hf O O Y O O O O O P O O O P P P O O O Y O O O Y Y O", "tags": "000001011011011100101010101100101100001101100101011011011110000110100100221222121111112221212121122121112212111222111122122112111222222112212211111111111111111111111111", "positions_angstrom": [[2.89, 8.423, 5.953], [7.888, 6.806, 6.301], [8.286, 2.009, 7.28], [9.665, 8.575, 5.805], [4.387, 8.602, 5.378], [10.004, 5.052, 14.162], [6.776, 9.222, 8.835], [4.244, 3.35, 9.953], [0.367, 4.156, 13.135], [8.072, 8.752, 7.971], [0.596, 8.494, 10.998], [10.015, 7.431, 10.368], [1.938, 3.24, 7.02], [7.33, 0.01, 9.64], [6.969, 5.188, 13.424], [9.344, 5.942, 10.054], [1.843, 8.073, 8.494], [3.144, 2.26, 6.541], [8.659, 9.124, 16.247], [1.388, 6.0, 6.495], [6.263, 2.008, 10.735], [4.971, 0.527, 5.788], [0.655, 8.538, 12.61], [1.742, 9.541, 5.596], [10.348, 4.779, 10.562], [8.966, 5.626, 8.49], [7.258, 7.759, 12.453], [7.836, 6.223, 12.572], [0.643, 9.047, 7.953], [0.4, 2.81, 6.716], [0.568, 1.117, 10.192], [2.182, 4.626, 6.257], [3.565, 8.82, 14.854], [9.319, 6.278, 13.326], [7.006, 9.18, 5.543], [5.868, 2.868, 6.232], [1.496, 6.551, 8.026], [10.315, 5.756, 6.197], [4.06, 7.618, 13.869], [6.196, 8.213, 10.017], [8.16, 8.385, 6.376], [6.994, 0.614, 11.134], [8.229, 0.745, 12.121], [10.125, 0.452, 6.325], [8.85, 5.644, 6.866], [2.174, 1.414, 10.061], [0.329, 9.528, 6.415], [1.944, 8.254, 10.096], [4.987, 1.571, 8.292], [0.029, 2.2, 11.309], [2.746, 6.72, 13.819], [9.874, 1.693, 7.297], [0.198, 10.13, 10.796], [8.606, 0.094, 16.898], [2.157, 7.042, 5.518], [4.658, 7.899, 12.373], [6.003, 8.452, 11.648], [2.111, 3.764, 11.244], [7.102, 8.545, 15.695], [5.635, 9.435, 7.708], [4.702, 1.822, 6.699], [6.578, 3.609, 8.594], [3.113, 8.473, 7.57], [0.541, 3.752, 11.592], [8.976, 4.144, 14.933], [1.97, 3.516, 8.605], [2.687, 2.991, 9.958], [10.328, 1.296, 8.782], [8.047, 4.34, 6.402], [5.573, 2.618, 9.416], [7.188, 3.207, 7.124], [5.518, 9.542, 6.094], [3.388, 2.167, 22.795], [10.387, 0.697, 24.188], [10.077, 4.512, 19.913], [6.884, 2.166, 22.799], [5.133, 4.654, 24.564], [5.139, 7.095, 24.615], [5.431, 5.814, 20.123], [5.14, 9.904, 24.561], [3.076, 2.046, 14.872], [6.415, 0.559, 18.52], [5.112, 0.75, 20.694], [1.592, 7.767, 19.183], [9.953, 2.83, 18.731], [6.919, 4.454, 20.506], [10.385, 4.695, 22.607], [10.382, 7.418, 22.802], [10.393, 9.946, 22.603], [6.905, 8.343, 19.194], [1.64, 9.901, 24.558], [4.993, 7.547, 19.293], [3.385, 4.695, 22.609], [3.474, 4.724, 20.447], [10.386, 2.169, 22.801], [5.073, 2.08, 19.119], [1.744, 8.823, 20.954], [3.386, 7.416, 22.805], [8.634, 4.654, 24.563], [8.691, 3.554, 21.033], [6.89, 7.414, 22.796], [7.045, 4.256, 15.274], [8.904, 7.585, 19.213], [3.413, 0.878, 18.729], [1.64, 1.842, 24.611], [3.388, 0.696, 24.186], [3.27, 10.267, 20.438], [8.632, 7.099, 24.622], [8.694, 8.777, 20.95], [3.106, 6.485, 19.599], [8.26, 5.746, 19.749], [3.392, 9.941, 22.604], [6.886, 5.948, 24.191], [8.634, 3.284, 23.09], [8.576, 0.694, 20.017], [0.19, 6.563, 19.908], [1.521, 3.962, 20.516], [7.473, 2.797, 16.539], [6.885, 0.699, 24.19], [8.635, 8.534, 23.087], [5.012, 8.728, 20.908], [1.633, 4.651, 24.563], [8.64, 9.907, 24.555], [5.097, 3.42, 20.985], [8.205, 1.754, 18.009], [1.635, 8.532, 23.087], [2.154, 10.448, 16.099], [1.476, 0.9, 20.365], [5.362, 7.006, 14.735], [5.134, 1.847, 24.617], [5.135, 3.286, 23.089], [5.139, 8.532, 23.088], [1.63, 7.093, 24.617], [6.886, 9.944, 22.606], [10.381, 5.947, 24.193], [6.856, 10.064, 20.345], [3.408, 8.888, 18.786], [1.637, 3.284, 23.087], [3.383, 5.946, 24.194], [5.205, 7.795, 17.126], [8.634, 1.847, 24.617], [6.887, 4.692, 22.608], [10.31, 10.319, 20.558], [3.645, 3.547, 18.915], [9.962, 5.416, 17.737], [4.209, 10.01, 16.77], [0.008, 9.092, 19.012], [1.035, 2.126, 16.368], [5.299, 3.227, 14.781], [0.449, 5.791, 15.341], [0.971, 0.956, 14.113], [0.736, 5.626, 16.94], [6.855, 6.024, 16.375], [5.161, 0.655, 15.075], [9.663, 9.121, 14.963], [6.174, 7.339, 15.999], [4.612, 2.023, 15.402], [1.753, 1.257, 15.378], [5.961, 10.058, 11.828], [6.87, 3.093, 19.057], [4.521, 2.079, 16.93], [1.737, 2.494, 18.448], [8.956, 7.937, 17.278], [8.04, 5.797, 11.004], [1.334, 7.089, 17.139], [9.863, 10.404, 13.125], [1.392, 8.056, 14.798], [1.751, 4.582, 17.277]]}, "structure_after_r2SCAN": {"cell_angstrom": [10.5, 10.5, 30.0], "elements": "Si O O O O Si Si O O O Si O Si O O Si Si O Si Si O O O O O O O Si O O Si O O O O O O O Si O Si Si O O Si O Si O O O O Si O O O O Si O O O Si O O Si O O Si O O Si Si Si O Hf Hf O O O O O O O O Hf O Hf O O O O O Hf O Hf O Hf O O O O O Hf Hf O O Hf Hf O O O O O Hf Hf O O O O Hf Hf O O O O Hf Hf O O O O Hf Hf O O Hf Hf O Hf Hf O O O Hf O O Y O O O O O P O O O P P P O O O Y O O O Y Y O", "tags": "000001011011011100101010101100101100001101100101011011011110000110100100221222121111112221212121122121112212111222111122122112111222222112212211111111111111111111111111", "positions_angstrom": [[2.89, 8.423, 5.953], [7.888, 6.806, 6.301], [8.286, 2.009, 7.28], [9.665, 8.575, 5.805], [4.387, 8.602, 5.378], [9.785, 5.026, 13.99], [6.776, 9.222, 8.835], [4.216, 3.404, 9.921], [0.247, 4.13, 13.078], [8.072, 8.752, 7.971], [0.539, 8.512, 10.934], [9.942, 7.484, 10.297], [1.938, 3.24, 7.02], [7.294, 0.012, 9.652], [6.761, 5.18, 13.179], [9.302, 5.984, 10.025], [1.843, 8.073, 8.494], [3.144, 2.26, 6.541], [8.351, 9.074, 15.986], [1.388, 6.0, 6.495], [6.166, 2.029, 10.731], [4.971, 0.527, 5.788], [0.523, 8.527, 12.538], [1.742, 9.541, 5.596], [10.302, 4.842, 10.565], [8.966, 5.626, 8.49], [7.087, 7.775, 12.387], [7.661, 6.241, 12.407], [0.643, 9.047, 7.953], [0.4, 2.81, 6.716], [0.562, 1.138, 10.183], [2.182, 4.626, 6.257], [3.372, 8.766, 14.638], [9.137, 6.261, 13.155], [7.006, 9.18, 5.543], [5.868, 2.868, 6.232], [1.496, 6.551, 8.026], [10.315, 5.756, 6.197], [3.827, 7.562, 13.639], [6.138, 8.202, 9.955], [8.16, 8.385, 6.376], [6.857, 0.623, 11.113], [8.054, 0.791, 12.127], [10.125, 0.452, 6.325], [8.85, 5.644, 6.866], [2.17, 1.429, 10.088], [0.329, 9.528, 6.415], [1.918, 8.258, 10.096], [4.987, 1.571, 8.292], [-0.044, 2.238, 11.227], [2.506, 6.681, 13.592], [9.874, 1.693, 7.297], [0.165, 10.15, 10.756], [8.266, 0.046, 16.625], [2.157, 7.042, 5.518], [4.468, 7.879, 12.174], [5.848, 8.457, 11.554], [2.065, 3.787, 11.238], [6.805, 8.505, 15.409], [5.635, 9.435, 7.708], [4.702, 1.822, 6.699], [6.578, 3.609, 8.594], [3.113, 8.473, 7.57], [0.486, 3.766, 11.54], [8.726, 4.132, 14.73], [1.97, 3.516, 8.605], [2.669, 3.011, 9.968], [10.328, 1.296, 8.782], [8.047, 4.34, 6.402], [5.536, 2.651, 9.398], [7.188, 3.207, 7.124], [5.518, 9.542, 6.094], [2.988, 2.238, 22.438], [9.987, 0.768, 23.831], [9.704, 4.518, 19.579], [6.483, 2.237, 22.443], [4.732, 4.725, 24.208], [4.738, 7.166, 24.259], [5.046, 5.801, 19.707], [4.739, 9.974, 24.204], [2.822, 2.133, 14.565], [6.012, 0.531, 18.153], [4.733, 0.792, 20.35], [1.207, 7.804, 18.9], [9.592, 2.804, 18.41], [6.54, 4.466, 20.141], [9.984, 4.765, 22.251], [9.982, 7.489, 22.446], [9.993, 10.016, 22.247], [6.52, 8.348, 18.909], [1.24, 9.972, 24.202], [4.596, 7.56, 18.966], [2.985, 4.766, 22.252], [3.097, 4.74, 20.1], [9.985, 2.24, 22.445], [4.709, 2.114, 18.766], [1.344, 8.9, 20.623], [2.986, 7.486, 22.448], [8.233, 4.725, 24.207], [8.303, 3.575, 20.682], [6.49, 7.485, 22.44], [6.782, 4.254, 14.994], [8.516, 7.601, 18.943], [3.069, 0.894, 18.353], [1.24, 1.913, 24.254], [2.988, 0.767, 23.829], [2.904, 10.306, 20.074], [8.232, 7.169, 24.266], [8.315, 8.839, 20.621], [2.716, 6.532, 19.348], [7.89, 5.751, 19.406], [2.992, 10.011, 22.248], [6.486, 6.019, 23.835], [8.234, 3.355, 22.733], [8.17, 0.723, 19.685], [-0.188, 6.588, 19.61], [1.143, 3.98, 20.201], [7.148, 2.733, 16.193], [6.484, 0.77, 23.834], [8.235, 8.605, 22.731], [4.611, 8.768, 20.565], [1.233, 4.721, 24.207], [8.24, 9.978, 24.199], [4.722, 3.454, 20.638], [7.853, 1.732, 17.685], [1.235, 8.602, 22.731], [1.959, 10.499, 15.75], [1.104, 0.936, 19.986], [5.105, 6.895, 14.492], [4.733, 1.918, 24.261], [4.735, 3.357, 22.733], [4.738, 8.603, 22.732], [1.229, 7.164, 24.26], [6.486, 10.015, 22.25], [9.981, 6.017, 23.836], [6.461, 10.088, 20.001], [3.028, 8.907, 18.444], [1.236, 3.355, 22.731], [2.983, 6.017, 23.838], [4.907, 7.766, 16.84], [8.234, 1.918, 24.26], [6.487, 4.763, 22.252], [9.93, 10.374, 20.203], [3.268, 3.545, 18.59], [9.663, 5.371, 17.46], [4.008, 10.062, 16.473], [-0.38, 9.118, 18.685], [0.769, 2.143, 16.048], [5.037, 3.268, 14.434], [0.21, 5.798, 15.133], [0.769, 1.012, 13.787], [0.45, 5.622, 16.708], [6.591, 5.987, 16.156], [4.878, 0.695, 14.734], [9.439, 9.064, 14.78], [5.897, 7.286, 15.746], [4.357, 2.072, 15.068], [1.528, 1.308, 15.06], [5.796, 10.059, 11.746], [6.51, 3.088, 18.705], [4.278, 2.136, 16.593], [1.371, 2.482, 18.143], [8.603, 7.874, 17.012], [7.924, 5.86, 10.852], [1.022, 7.094, 16.907], [9.67, 10.362, 13.0], [1.193, 8.023, 14.628], [1.477, 4.602, 17.054]]}, "notes_on_the_results": {"known_limit": "The melt's height was fixed by an assumed volume for each oxide, mostly near its crystal's, so the added thickness largely repeats that input, and says little about which volumes suit a glass. Also, the blank's own HfO₂ opens about two Si–O–Si bridges a cell, and leaves about four more oxygens on one Si, so a gain in bridges against the blank needn't mean that a layer makes any. "}, "run_times": ["melt and quench of 2 cells with the learned potential PET-MAD, 64 runs (168 atoms): 2,067 to 4,628 s each on 4 vCPUs (AMD EPYC, Intel Xeon).", "r²SCAN relaxation, 128 runs (168 atoms): 126 to 1,154 s each on 16 vCPUs (AMD EPYC, Intel Xeon).", "HSE06 single point, 4 runs (168 atoms): 426 to 1,003 s each on 16 vCPUs (AMD EPYC, Intel Xeon)."]}